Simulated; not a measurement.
{"formula": "KSn2Br5", "space_group": "I4/mcm", "property": "lattice thermal conductivity", "of": {"temperature_K": 300}, "method": {"name": "the phonons' Boltzmann equation by relaxation times, with three-phonon and isotope scattering, and wave-like tunnelling between branches, on forces from r²SCAN+rVV10", "program": "The DFT code and phono3py 4.13, with our own scripts for the force constants", "known_error": "In our tests near 300 K, some in PBEsol, crystals that were too anharmonic for this method or had imaginary modes came out at 0.3 to 4 times the measured value."}, "notes": ["The crystal is taken as perfectly ordered, and any mixing of its elements on one kind of site, as in a solid solution, would usually lower the conductivity, and greatly if their masses differ widely.", "Wavevectors q are in the reciprocal axes of the conventional cell.", "The values leave out spin–orbit coupling.", "The remaining notes are on the crystal's structure and ground state.", "The gap of a halide in r²SCAN+rVV10 is typically 25 to 35% too narrow, by our tests."], "caution": "Some of these results are doubtful; see the notes after them.", "values": {"conductivity_W_per_m_K": null}, "structure": {"cell": {"a": 8.284, "c": 14.345}, "sites": [["K", "4a", 0, 0, 0.25], ["Sn", "8h", 0.1746, 0.6746, 0], ["Br", "4c", 0, 0, 0], ["Br", "16l", 0.162, 0.662, 0.3609]], "relaxed_in": "r²SCAN+rVV10", "starting_structure": "a calculated one from the Materials Project"}, "ground_state": {"method": "r²SCAN+rVV10", "program": "dft", "energy_above_hull_meV_per_atom": 0, "magnetic_order": "none"}, "notes_on_the_results": {"notes": ["The conductivity isn't settled, since the fitted force constants give imaginary phonons, among them one of 15i cm⁻¹ at q = (1/2, 1/2, 0) (in the Brillouin zone of I4/mcm), moving the atoms mostly perpendicular to c, with 92% of its kinetic energy on Sn, so the crystal may be unstable at 0 K in this method, though the error from the fit or the k-points can be as large in a soft mode.", "With the imaginary modes simply left out, phono3py gives 0.32 W/(m K) at 300 K, as a mean over directions, with principal values from 0.24 to 0.37. That is by relaxation times and tunnelling, and without four-phonon scattering. It may be far off, and counts as no value. In our test in DFT, five real crystals with modes of up to 110i cm⁻¹ came out at 0.3 to 1.9 times their measured conductivities.", "In its harmonic spectrum, by frozen waves, a mode at Γ or on the zone's boundary is too soft, beside the calculation's noise, to be sure of its frequency or that it's real."]}, "run_times": {"this_property": ["Drawing of randomly displaced supercells: 2 s on 4 vCPUs (AMD EPYC).", "r²SCAN+rVV10 single point, 68 runs: from 7 s (64 atoms, 2 k-points) to 31 s (80 atoms, 2 k-points) on 16 vCPUs, summing to 14 min.", "r²SCAN+rVV10 single point, 4 runs: from 18 s (48 atoms, 2 k-points) to 22 s (64 atoms, 1 k-point) on 4 vCPUs (AMD EPYC), summing to 80 s.", "r²SCAN DFPT permittivity and Born charges with their ground state (16 atoms, 32 k-points, further k-points of its own for the field's response): 17 s on 16 vCPUs (AMD EPYC).", "phono3py, harmonic phonons, after a fit of force constants to given forces (16 atoms, 490 q-points): 37 s on 16 vCPUs (Intel Xeon).", "phono3py, phonon Boltzmann transport by relaxation times with three-phonon scattering, after a fit of force constants to given forces (16 atoms, 490 q-points): 2.4 min on 16 vCPUs (AMD EPYC).", "Together these used 4.7 vCPU-hours."]}}